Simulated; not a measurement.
{"formula": "AgGaAl", "space_group": "P3m1", "property": "electric field gradients and quadrupole couplings", "method": {"name": "r²SCAN", "program": "dft", "known_error": "In our tests on 74 crystals, 83 quadrupole couplings of various elements lay typically 10% from the measured ones, and within 25% four times in five, though small ones can be far off."}, "notes": ["The gradients are for atoms at rest. Vzz is the tensor's principal value of largest size. A coupling is the size of eQVzz/h, for the isotope's tabulated quadrupole moment Q (Stone, IAEA, INDC(NDS)-0833, 2021)."], "caution": "Some of these results are doubtful; see the notes after them.", "structure": {"cell": {"a": 3.003, "c": 6.401}, "sites": [["Ag", "1a", 0, 0, 0], ["Ga", "1b", "1/3", "2/3", 0.3387], ["Al", "1c", "2/3", "1/3", 0.6719]], "relaxed_in": "r²SCAN", "starting_structure": "a calculated one from the Alexandria database"}, "values": {"sites": {"Ag": {"Vzz_1e21_V_per_m2": -3.04, "asymmetry": 0.0}, "Ga": {"Vzz_1e21_V_per_m2": -6.77, "asymmetry": 0.0, "isotope": "69Ga", "quadrupole_coupling_size_MHz": 28.0, "highest_NQR_line_MHz": 14.0}, "Al": {"Vzz_1e21_V_per_m2": -1.31, "asymmetry": 0.0, "Vzz_axis": "along c", "isotope": "27Al", "quadrupole_coupling_size_MHz": 4.63, "highest_NQR_line_MHz": 1.39}}}, "ground_state": {"method": "r²SCAN", "program": "dft", "energy_above_hull_meV_per_atom": 35, "magnetic_order": "none"}, "notes_on_the_results": {"notes": ["By Löwdin's projections, Al's p orbital along the axis of Vzz holds 0.82 electrons, and the two across it 0.68 each on average. These counts move charge from anions to cations, so they compare only between sites with like neighbours, and to about 0.03 electron. In our tests an imbalance of under 0.2 electron followed the gradient poorly.", "At Ag and Ga, a coarser mesh of k-points may change the gradient by up to a quarter, or by 0.04 × 10²¹ V/m² where it is small."]}, "run_times": {"this_property": ["r²SCAN single point with electric field gradients (3 atoms, 24,642 k-points): 18 s on 16 vCPUs (AMD EPYC).", "r²SCAN single point with electric field gradients (3 atoms, 9,000 k-points): 31 s on 4 vCPUs (AMD EPYC).", "r²SCAN single point (3 atoms, 4,608 k-points): 22 s on 4 vCPUs (AMD EPYC).", "Together these used 8.3 vCPU-minutes."]}}